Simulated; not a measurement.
{"reaction": "[Sr(Me-amd)2]2 → 2 Sr(Me-amd)2", "what": "Splitting the dimer of bis(N,N'-dimethylacetamidinato)strontium, in the gas", "ligands": {"Me-amd": "N,N'-dimethylacetamidinato"}, "about": "Each species is calculated as one uncharged molecule in vacuum, in its lowest form found, whatever its form in a real solid, liquid or vapour. Molecules are chosen to fill series, and some have never been made.", "series": ["Splitting the dimer of M(Me-amd)2, in the gas", "Splitting the dimer of SrZ2, in the gas"], "method": {"program": "The DFT code, in Gaussian basis sets, with all electrons and scalar relativity (X2C).", "structures": "Shapes, conformers and spins were searched with the learned potential OrbMol-v2. The lowest few of each spin were then relaxed in PBE0-D3(BJ), which also gave the harmonic vibrations. That used x2c-TZVPPall on C and H, and the energies' basis on other atoms.", "energies": "Single points on those structures, each with a search for lower electronic states, in x2c-TZVPPall (quadruple zeta from K on) with added diffuse functions, and with no counterpoise correction. Open shells are unrestricted, and so is a singlet where that lowers it. Each species has the spin that is lowest in ωB97M-V, which is the main method. ωB97M(2) is a double hybrid.", "thermal_terms": "An ideal gas at 1 bar, of rigid rotors with PBE0-D3(BJ)'s unscaled harmonic vibrations. The entropy of modes under about 100 cm⁻¹ is damped by Grimme's formula. Only one conformer counts, so entropies and free energies of floppy molecules are rough. All the methods share these terms, and the spin–orbit shift.", "charges_and_bond_orders": "Intrinsic charges and spin populations come from the DFT code's own form of intrinsic atomic orbitals, and bond orders are Wiberg–Mayer indices in similar orbitals.", "spin_orbit_coupling": "Its shift is that of self-consistent two-component PBE0, in a triple-zeta basis with spin–orbit core potentials on heavy atoms. A light degenerate radical has its first-order lowering instead, and a free F, Cl or Br atom has its hydride's shift plus that lowering (an atom's from the DFT code's built-in PBE atom)."}, "check_against_measurements": "This reaction counts as unchecked, as the check had too few cases like it. On 20 measured enthalpies of splitting dimers (halides of Li, Na, K, Al, Ga, In, Sn and Fe, and Al2Me6), ωB97M-V is off by a mean of 5 kJ/mol (3.1%), and passes the marks that were set beforehand.", "check_of_the_search": "Of 139 random reactions that were searched again, with 2.5 times the effort and other random starts, 0 of 263 species and 2 of 32 saddles came out over 4 kJ/mol lower. The largest fall in a barrier was 41 kJ/mol (13%). The reaction enthalpies moved by a mean of 0.1 kJ/mol (0.04%). That leaves out 1 whose repeat hadn't ended.", "products_less_reactants": {"enthalpy_at_298_K_kJ_per_mol": {"ωB97M-V": 191.1, "PBE0-D3(BJ)": 184.9, "r²SCAN-D4": 181.5, "ωB97M(2)": 194.3}, "agreement": "The 4 values agree on its sign. They span 13 kJ/mol, or 7% of ωB97M-V's.", "its_parts_kJ_per_mol": {"ωB97M-V electronic energy": 196.6, "spin–orbit shift": 0.0, "PBE0-D3(BJ) zero-point energy": -2.4, "heating to 298 K": -3.0}, "PBE0-D3(BJ)_entropy_at_298_K_J_per_mol_K": 172, "ωB97M-V_Gibbs_energy_at_1_bar_kJ_per_mol": {"298 K": 140, "500 K": 102, "700 K": 64}, "D3(BJ)_dispersion's_part_of_PBE0's_value_kJ_per_mol": 40.0}, "ceilings_on_the_rate": {"method": "A rough ceiling, as no path was searched: the equilibrium constant, times the rate at which the two products would rejoin if every collision of hard spheres 5 Å across did so, and at most kT/h. A barrier to rejoining, a change of spin or the need to line up makes the real rate lower, perhaps by powers of ten. It's the forward rate alone, in the high-pressure limit, so a small molecule at a reactor's pressure can be far slower, and a surface far faster. The rates aren't checked against measurements, and an error of 10 kJ/mol changes one 8-fold at 300 °C. The methods share their entropies, whose error can be tenfold too, and isn't in the spread.", "200 °C": {"log10_of_the_rate_per_s": {"ωB97M-V": -2.6, "PBE0-D3(BJ)": -1.9, "r²SCAN-D4": -1.5, "ωB97M(2)": -2.9}, "spread_across_methods_in_powers_of_ten": 1.4, "in_ωB97M-V": {"set_by": "the products' parting", "ΔH_kJ_per_mol": 188, "log10_of_the_prefactor_of_exp(−ΔH/RT)_per_s": 18.2}}, "300 °C": {"log10_of_the_rate_per_s": {"ωB97M-V": 1.1, "PBE0-D3(BJ)": 1.7, "r²SCAN-D4": 2.0, "ωB97M(2)": 0.9}, "spread_across_methods_in_powers_of_ten": 1.2, "in_ωB97M-V": {"set_by": "the products' parting", "ΔH_kJ_per_mol": 187, "log10_of_the_prefactor_of_exp(−ΔH/RT)_per_s": 18.1}}, "400 °C": {"log10_of_the_rate_per_s": {"ωB97M-V": 3.8, "PBE0-D3(BJ)": 4.2, "r²SCAN-D4": 4.5, "ωB97M(2)": 3.5}, "spread_across_methods_in_powers_of_ten": 1.0, "in_ωB97M-V": {"set_by": "the products' parting", "ΔH_kJ_per_mol": 185, "log10_of_the_prefactor_of_exp(−ΔH/RT)_per_s": 18.1}}}, "species": [{"species": "[Sr(Me-amd)2]2", "name": "bis(N,N'-dimethylacetamidinato)strontium dimer", "formula": "C16H36N8Sr2", "spin": "singlet", "starts_relaxed": {"by the learned potential": 80, "by DFT, until clearly higher": 4}, "in_PBE0-D3(BJ)": {"bonds_to_the_centre": [{"ligand": "Me-amd", "count": 2, "binds": "bridging", "distances_Å": {"Sr–N": [2.64, 2.641, 2.712, 2.712]}, "sum_of_those_bonds'_orders": 0.37, "ligand's_intrinsic_charge_e": -0.89}, {"ligand": "Me-amd", "count": 2, "binds": "by 2 of its 2 possible donor atoms", "distances_Å": {"Sr–N": [2.496, 2.499]}, "sum_of_those_bonds'_orders": 0.34, "ligand's_intrinsic_charge_e": -0.89}], "angles_degrees": {"N–Sr–N": [50, 54, 81, 100, 103, 104, 105, 120, 122, 125, 127, 153, 156]}, "distance_between_the_centres_Å": 3.383, "bond_order_between_the_centres": 0.0, "centre's_charge_e": {"intrinsic": 1.77, "Bader": 1.61}, "dipole_moment_D": 0.07, "highest_filled_level_eV": -4.94, "orbital_gap_eV": 4.44, "zero_point_energy_kJ_per_mol": 1370.0, "entropy_at_298_K_J_per_mol_K": 962, "strongest_harmonic_infrared_bands_[cm⁻¹,km/mol]": [[1435, 291], [1581, 418], [1590, 1305], [2960, 600], [2985, 360]], "atoms_Å": "Sr 0.000 0.000 0.000; C -3.767 -0.151 0.241; N -2.583 0.432 -0.343; C -2.403 1.747 -0.323; C -3.345 2.706 0.346; N -1.311 2.176 -0.948; C -0.998 3.584 -0.932; H -4.696 0.198 -0.226; H -3.730 -1.233 0.101; H -3.855 0.027 1.321; H -2.808 3.302 1.087; H -3.749 3.407 -0.388; H -4.173 2.204 0.837; H -1.784 4.211 -1.374; H -0.808 3.972 0.077; H -0.090 3.752 -1.513; C 1.667 1.939 2.771; N 1.222 0.791 2.031; C 1.491 -0.434 2.464; C 2.266 -0.694 3.731; N 1.049 -1.454 1.736; C 1.321 -2.796 2.166; H 1.250 2.000 3.787; H 1.344 2.843 2.249; H 2.760 2.008 2.867; H 3.163 -1.277 3.508; H 2.565 0.220 4.236; H 1.668 -1.293 4.421; H 0.888 -3.497 1.448; H 2.394 -3.031 2.228; H 0.888 -3.042 3.147; Sr -1.683 0.440 -2.901; C 2.147 0.573 -3.042; N 0.960 -0.006 -2.462; C 0.723 -1.308 -2.576; C 1.667 -2.271 -3.236; N -0.426 -1.720 -2.050; C -0.742 -3.127 -2.066; H 3.079 0.176 -2.620; H 2.144 1.647 -2.846; H 2.201 0.450 -4.131; H 1.161 -2.796 -4.049; H 1.983 -3.031 -2.518; H 2.552 -1.782 -3.635; H -0.026 -3.736 -1.499; H -0.795 -3.551 -3.078; H -1.721 -3.275 -1.607; C -5.244 0.351 -4.131; N -3.819 0.512 -4.196; C -3.231 0.864 -5.332; C -4.005 1.106 -6.603; N -1.909 1.001 -5.323; C -1.234 1.378 -6.532; H -5.632 -0.438 -4.792; H -5.523 0.067 -3.114; H -5.805 1.269 -4.363; H -3.829 2.123 -6.961; H -5.074 0.964 -6.478; H -3.654 0.434 -7.389; H -0.160 1.439 -6.339; H -1.540 2.360 -6.922; H -1.365 0.658 -7.354"}}, {"species": "Sr(Me-amd)2", "name": "bis(N,N'-dimethylacetamidinato)strontium", "formula": "C8H18N4Sr", "spin": "singlet", "starts_relaxed": {"by the learned potential": 32, "by DFT, until clearly higher": 1}, "in_PBE0-D3(BJ)": {"bonds_to_the_centre": [{"ligand": "Me-amd", "count": 2, "binds": "by 2 of its 2 possible donor atoms", "distances_Å": {"Sr–N": [2.477, 2.48]}, "sum_of_those_bonds'_orders": 0.34, "ligand's_intrinsic_charge_e": -0.9}], "angles_degrees": {"N–Sr–N": [55, 142]}, "centre's_charge_e": {"intrinsic": 1.79, "Bader": 1.64}, "dipole_moment_D": 0.02, "highest_filled_level_eV": -5.18, "orbital_gap_eV": 4.66, "zero_point_energy_kJ_per_mol": 683.8, "entropy_at_298_K_J_per_mol_K": 567, "strongest_harmonic_infrared_bands_[cm⁻¹,km/mol]": [[1227, 223], [1430, 398], [1574, 1101], [2969, 542], [3090, 154]], "atoms_Å": "Sr 0.000 0.000 0.000; C 2.763 2.434 -0.762; N 2.096 1.167 -0.626; C 2.735 0.040 -0.920; C 4.163 0.026 -1.403; N 2.076 -1.107 -0.777; C 2.744 -2.340 -1.087; H 3.081 2.656 -1.791; H 3.649 2.537 -0.120; H 2.075 3.231 -0.472; H 4.225 -0.466 -2.375; H 4.587 1.022 -1.492; H 4.783 -0.555 -0.718; H 2.063 -3.174 -0.909; H 3.636 -2.524 -0.471; H 3.065 -2.414 -2.137; C -3.512 0.143 -1.339; N -2.452 0.062 -0.371; C -2.733 -0.022 0.924; C -4.149 -0.036 1.441; N -1.718 -0.097 1.781; C -1.996 -0.190 3.187; H -4.147 1.033 -1.223; H -3.077 0.201 -2.339; H -4.177 -0.732 -1.338; H -4.887 0.051 0.649; H -4.299 0.783 2.147; H -4.337 -0.961 1.991; H -2.538 0.680 3.587; H -1.055 -0.251 3.737; H -2.580 -1.080 3.462"}}], "notes_on_the_results": {"remarks": ["The dimer is bridged by 2 Me-amd."]}, "run_times": ["search over shapes, conformers and spins, with the learned potential OrbMol-v2, 2 runs (31 to 62 atoms): 234 to 1,622 s each on 4 vCPUs (AMD EPYC).", "PBE0-D3(BJ) relaxations and vibrations, in the DFT code (62 atoms): 183 s on one H200.", "single points in four functionals, with PBE0's charges and bond orders, in the DFT code (62 atoms): 42 s on one H200.", "PBE0-D3(BJ) relaxations and vibrations, in the DFT code (31 atoms): 364 s on 16 vCPUs (Intel Xeon).", "single points in four functionals, with PBE0's charges and bond orders, in the DFT code (31 atoms): 230 s on 16 vCPUs (AMD EPYC).", "PBE0 single points without and with spin–orbit coupling, in the DFT code (62 atoms): 88 s on 32 vCPUs (Intel Xeon).", "PBE0 single points without and with spin–orbit coupling, in the DFT code (31 atoms): 32 s on 16 vCPUs (AMD EPYC)."]}